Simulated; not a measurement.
{"formula": "TiTa3Cr8", "space_group": "R3m", "property": "orbital make-up of the electronic states", "method": {"name": "r²SCAN, with Löwdin's projections of the states", "program": "our DFT code", "known_error": "In our tests on 61 crystals, our DFT code and VASP agreed within 0.05 eV on a centre and 1 point on a share nine times in ten, but another choice of orbitals often changes a share by 10 to 60% of itself, and typically moves a centre by 0.1 eV, or by 0.3 for an early metal's d and 0.7 for a metal's p."}, "notes": ["Our DFT code projects the states on free atoms' orbitals, made orthogonal by Löwdin's method, and our own script averages over energy, so counts and shares are approximate.", "A shell's centre is the mean energy of the middle 80% of its filled states, over all its element's atoms, and its marks are the means around their 10% and 90% points. Its count includes its share of the bonds, so a formally empty shell has one too.", "Energies are from the Fermi level, and states are counted down to −17 eV. A shell may have gaps between its marks, so its centre is a mean and needn't be a level. Weight in a distant band can pull a mark far out, and the centre too.", "Densities of states are of both spins, and are converged to about 5%, except beside narrow peaks and in dips. Those at the Fermi level are averaged over about 0.1 eV, so beside a steep edge they take in its tail.", "The rest of the states lies in shells that aren't named, such as most elements' outer s, or in no orbital, as between the atoms. Most metals' empty p shells aren't projected on, so their neighbours' counts and shares take in part of that weight.", "These states are calculated without spin–orbit coupling, which would split Ta 5d.", "The remaining notes are on the crystal's structure and ground state.", "r²SCAN puts the magnetic metals Cr, Fe and Co too low in energy beside many of their compounds, so one that has been made can seem unstable, most of all where that element is among its competing phases."], "values": {"filled_shells": {"Ti 3d": {"electrons_per_atom": 2.8, "centre_eV": -1.82, "lower_mark_eV": -3.9, "upper_mark_eV": -0.8}, "Ta 5d": {"electrons_per_atom": 3.9, "centre_eV": -2.41, "lower_mark_eV": -4.3, "upper_mark_eV": -1.1}, "Cr 3d": {"electrons_per_atom": 5.2, "centre_eV": -2.16, "lower_mark_eV": -4.0, "upper_mark_eV": -0.9}}, "states_at_the_fermi_level_per_eV_per_atom": 0.64, "mean_states_per_eV_per_atom_in_ranges_from_the_fermi_level": {"−1.5 to 0 eV": 0.93, "−0.3 to 0 eV": 0.54, "0 to 0.3 eV": 0.84, "0 to 1.5 eV": 1.32}, "shares_at_the_fermi_level_percent": {"Cr 3d": 70, "Ta 5d": 15, "Ti 3d": 6, "the rest": 9}, "states_at_the_fermi_level_per_eV_per_atom_of_its_element": {"Ti 3d": 0.45, "Ta 5d": 0.39, "Cr 3d": 0.68}}, "structure": {"cell": {"a": 4.861, "c": 23.814}, "sites": [["Ti", "3a", 0, 0, 0], ["Ta", "3a", 0, 0, 0.1243], ["Ta", "3a", 0, 0, 0.4998], ["Ta", "3a", 0, 0, 0.6255], ["Cr", "3a", 0, 0, 0.3124], ["Cr", "3a", 0, 0, 0.8124], ["Cr", "9b", 0.1665, 0.8335, 0.8961], ["Cr", "9b", 0.1669, 0.8331, 0.3954]], "relaxed_in": "r²SCAN", "starting_structure": "a guess, made by putting other elements into another crystal's structure, and relaxing or resizing it with learned potentials"}, "ground_state": {"method": "r²SCAN", "program": "our DFT code", "energy_above_hull_meV_per_atom": 55, "magnetic_order": "none"}, "notes_on_the_results": {"notes": ["Within 1.5 eV of the Fermi level the density of states, per eV and atom and averaged over about 0.1 eV, is highest (2.14) at the lower end of that range. Within 1.5 eV of the Fermi level it is lowest (0.40) at −0.75 eV."]}, "run_times": {"this_property": ["Our DFT code, r²SCAN single point with density of states (12 atoms, 9×9×9 k-mesh, 16×16×16 k-mesh for the density of states): 79 s on 16 vCPUs (AMD EPYC)."]}}